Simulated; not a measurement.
{"material": "amorphous Ge₂In₂O₇ on GaN", "family": "amorphous insulators on GaN and silicon carbide", "design": {"channel": "GaN", "host": "In", "guest": "Ge", "share": 0.5, "nitrogen": 0}, "what": "one cell of amorphous Ge₂In₂O₇", "formula": "In20Ge20O70", "method": "Quenched from the melt with the learned potential PET-MAD, which also gave the vibrations, and relaxed with its cell in r²SCAN (our DFT code). The gap with vibrations is from one snapshot, so its difference from the gap at rest is noisy. A gap is at Γ. It passes over one filled level for every 20 anions, and up to as many empty ones that are spread over fewer than ten atoms. The optical permittivity is from r²SCAN in VASP.", "check_against_measurements": {"summary": "Barriers for holes were compared with 18 photoemission values from three groups, mostly of simple oxides on GaN. A change of insulator within one group's values was 0.63 eV off, against 1.03 eV for predicting no change, but among the metal oxides alone it was hardly better than predicting no change. Barriers for electrons failed the same check (1.6 eV off, no better than no change), and oxynitrides, the interface's own dipole and the other properties are unchecked.", "properties": {"barrier for holes": {"bar": "missed, with an error in a change of 0.63 eV, where 0.5 was allowed and predicting no change gives 1.03", "least_change_taken_as_resolved": "0.65 eV"}}, "failed": {"barrier for electrons": "an error in a change of 1.63 eV, against a bar of 0.50 and 1.60 for predicting no change"}}, "known_limit": "Against 12 measured cases on GaN and SiC, ten of this method's conduction edges were within about 0.8 eV, as often high as low. MgO's was about 3 eV too low, and that of an oxide of Al and Ti 1.5 eV too high. So a change in the barrier for electrons between insulators was no better than predicting none.", "caveats": ["By our own rule, a cell is partly crystallised if its cations' strongest Bragg peak is over half a perfect crystal's. Glassy ones have 0.15 to 0.4 of it, and some lie between.", "The hybrid's gaps of these glasses can miss those of real films by about 2 eV either way. Silica's is 9.9 eV against a measured 8.9 (Afanas'ev and Stesmans, 2000), and MgO's barriers on GaN are 2.3 eV for holes and 0.1 for electrons, against a measured 1.2 and 2.8 (Supardan and colleagues, 2019)."], "quench_ps": 14.1, "partly_crystallised": false, "density_g_cm3": 5.439, "optical_permittivity_zz": 3.522, "gap_ev": {"r2scan": 2.081, "hse06": 3.187, "dielectric_dependent_pbe0": 4.261, "dielectric_dependent_pbe0_with_vibrations": 3.913}, "cations": {"Ge": {"anions_around": 4.15, "median_bond_angstrom": 1.772}, "In": {"anions_around": 5.6, "median_bond_angstrom": 2.15}}, "largest_force_left_ev_angstrom": 0.268, "structure_from_learned_potential": {"lattice_angstrom": [[11.515, 0.0, 0.0], [0.0, 11.515, 0.0], [0.0, 0.0, 11.515]], "sites_fractional": [["O", 0.5031, 0.9801, 0.2578], ["O", 0.4782, 0.1907, 0.9016], ["O", 0.6269, 0.7903, 0.3371], ["O", 0.2949, 0.8304, 0.7155], ["O", 0.4385, 0.7856, 0.1638], ["Ge", 0.6156, 0.6811, 0.8707], ["O", 0.3718, 0.9185, 0.4676], ["O", 0.5687, 0.6, 0.2228], ["O", 0.2017, 0.6404, 0.179], ["In", 0.971, 0.435, 0.1044], ["O", 0.8702, 0.9593, 0.9612], ["Ge", 0.8377, 0.1088, 0.3066], ["O", 0.1619, 0.4021, 0.6179], ["O", 0.4497, 0.3813, 0.5042], ["Ge", 0.0909, 0.6995, 0.0903], ["O", 0.424, 0.6712, 0.4913], ["Ge", 0.7313, 0.907, 0.9998], ["In", 0.7907, 0.8147, 0.4322], ["Ge", 0.2019, 0.0727, 0.1258], ["In", 0.2679, 0.3771, 0.483], ["Ge", 0.9942, 0.7596, 0.6555], ["O", 0.0849, 0.8523, 0.5719], ["O", 0.6492, 0.9604, 0.4794], ["Ge", 0.4321, 0.8431, 0.7687], ["O", 0.7273, 0.5983, 0.8245], ["O", 0.4302, 0.8849, 0.9165], ["O", 0.0913, 0.3179, 0.4022], ["O", 0.3468, 0.0618, 0.1048], ["O", 0.9694, 0.614, 0.1667], ["O", 0.8541, 0.1678, 0.6348], ["O", 0.1867, 0.9528, 0.2244], ["Ge", 0.9389, 0.6182, 0.319], ["O", 0.0719, 0.0528, 0.4161], ["O", 0.9119, 0.4456, 0.285], ["O", 0.9885, 0.7633, 0.8134], ["O", 0.0877, 0.9935, 0.781], ["In", 0.3707, 0.7228, 0.0048], ["In", 0.9252, 0.1282, 0.0072], ["In", 0.904, 0.6009, 0.841], ["O", 0.9232, 0.0736, 0.1862], ["In", 0.711, 0.8983, 0.6944], ["O", 0.8982, 0.4119, 0.5424], ["O", 0.7748, 0.3034, 0.8138], ["O", 0.4833, 0.389, 0.2521], ["O", 0.8127, 0.6266, 0.4024], ["In", 0.4923, 0.538, 0.3831], ["O", 0.6201, 0.3807, 0.999], ["Ge", 0.2023, 0.4915, 0.974], ["In", 0.3847, 0.0837, 0.5356], ["O", 0.5136, 0.1508, 0.4307], ["O", 0.3548, 0.1001, 0.7026], ["O", 0.0763, 0.5915, 0.9776], ["O", 0.6873, 0.1387, 0.2912], ["In", 0.2561, 0.7732, 0.5535], ["Ge", 0.5306, 0.3767, 0.6387], ["O", 0.1024, 0.0583, 0.0114], ["In", 0.0117, 0.9224, 0.2674], ["In", 0.999, 0.0232, 0.5903], ["Ge", 0.139, 0.5152, 0.7126], ["O", 0.2343, 0.2206, 0.8574], ["O", 0.8538, 0.4854, 0.9749], ["O", 0.6906, 0.7466, 0.5758], ["In", 0.5888, 0.3014, 0.3652], ["In", 0.5328, 0.8092, 0.5053], ["O", 0.5256, 0.9088, 0.6688], ["In", 0.3467, 0.8903, 0.2835], ["O", 0.0067, 0.464, 0.7744], ["O", 0.6539, 0.453, 0.4287], ["O", 0.2006, 0.7812, 0.998], ["In", 0.5102, 0.4784, 0.0966], ["Ge", 0.2009, 0.6187, 0.3288], ["O", 0.0095, 0.8287, 0.0978], ["O", 0.8482, 0.2823, 0.0596], ["Ge", 0.7264, 0.1863, 0.7183], ["O", 0.0905, 0.1755, 0.6469], ["O", 0.8966, 0.6412, 0.6486], ["O", 0.4115, 0.3505, 0.7316], ["Ge", 0.942, 0.3617, 0.4074], ["Ge", 0.5905, 0.0363, 0.3624], ["In", 0.9609, 0.3087, 0.6883], ["Ge", 0.1184, 0.1415, 0.7982], ["Ge", 0.3766, 0.217, 0.797], ["Ge", 0.1431, 0.1756, 0.3674], ["O", 0.9525, 0.7751, 0.3427], ["O", 0.2391, 0.5069, 0.8268], ["O", 0.4909, 0.6998, 0.7842], ["O", 0.8785, 0.8846, 0.6203], ["Ge", 0.5888, 0.7492, 0.1953], ["O", 0.2322, 0.7606, 0.3729], ["O", 0.2995, 0.51, 0.364], ["In", 0.4827, 0.0437, 0.9955], ["O", 0.0698, 0.5731, 0.3911], ["O", 0.1346, 0.3816, 0.0519], ["O", 0.8615, 0.9793, 0.3808], ["O", 0.6965, 0.0551, 0.7811], ["Ge", 0.7603, 0.3638, 0.9569], ["O", 0.5463, 0.6498, 0.0028], ["O", 0.993, 0.2095, 0.8558], ["O", 0.8753, 0.2276, 0.3882], ["O", 0.3413, 0.536, 0.0272], ["In", 0.7519, 0.5542, 0.5603], ["O", 0.1557, 0.1881, 0.2162], ["O", 0.6849, 0.8263, 0.8717], ["In", 0.0613, 0.8898, 0.9261], ["O", 0.276, 0.1974, 0.4392], ["O", 0.133, 0.6517, 0.6455], ["O", 0.6143, 0.4959, 0.6633], ["O", 0.6116, 0.244, 0.6343], ["O", 0.6513, 0.0264, 0.039], ["O", 0.7087, 0.8003, 0.1108]]}, "structure_after_r2scan": {"lattice_angstrom": [[11.419, 0.146, 0.526], [0.146, 11.683, 0.049], [0.526, 0.049, 11.168]], "sites_fractional": [["O", 0.4783, 0.9839, 0.2324], ["O", 0.5008, 0.1726, 0.8988], ["O", 0.5979, 0.7467, 0.3503], ["O", 0.2929, 0.8574, 0.7414], ["O", 0.4302, 0.7646, 0.1859], ["Ge", 0.6216, 0.685, 0.882], ["O", 0.3557, 0.9315, 0.4797], ["O", 0.5577, 0.5666, 0.24], ["O", 0.2038, 0.659, 0.1792], ["In", 0.9711, 0.4225, 0.1034], ["O", 0.8743, 0.9528, 0.9583], ["Ge", 0.8182, 0.0954, 0.3047], ["O", 0.2046, 0.3955, 0.5819], ["O", 0.4654, 0.3861, 0.4846], ["Ge", 0.0889, 0.6912, 0.0834], ["O", 0.4202, 0.6913, 0.5392], ["Ge", 0.737, 0.9005, 0.0146], ["In", 0.7671, 0.8044, 0.3995], ["Ge", 0.1912, 0.0879, 0.1243], ["In", 0.2944, 0.3694, 0.4078], ["Ge", 0.9777, 0.7817, 0.6714], ["O", 0.09, 0.8536, 0.5892], ["O", 0.6246, 0.9551, 0.4435], ["Ge", 0.4223, 0.857, 0.8047], ["O", 0.7263, 0.6006, 0.8007], ["O", 0.4178, 0.8978, 0.9558], ["O", 0.0525, 0.3142, 0.4267], ["O", 0.3312, 0.1306, 0.1053], ["O", 0.9734, 0.6042, 0.1642], ["O", 0.8993, 0.1866, 0.6361], ["O", 0.1874, 0.9571, 0.2138], ["Ge", 0.9404, 0.6042, 0.3245], ["O", 0.0634, 0.0481, 0.4234], ["O", 0.9161, 0.4418, 0.2876], ["O", 0.984, 0.7574, 0.8283], ["O", 0.0827, 0.0038, 0.7836], ["In", 0.3647, 0.7195, 0.0247], ["In", 0.9254, 0.1222, 0.0029], ["In", 0.9262, 0.5836, 0.833], ["O", 0.9103, 0.0554, 0.1787], ["In", 0.7076, 0.9162, 0.7081], ["O", 0.8602, 0.4205, 0.5448], ["O", 0.7704, 0.3206, 0.8155], ["O", 0.4247, 0.3504, 0.246], ["O", 0.7989, 0.6158, 0.404], ["In", 0.5063, 0.5698, 0.4269], ["O", 0.6196, 0.374, 0.029], ["Ge", 0.2133, 0.4804, 0.9666], ["In", 0.3177, 0.1025, 0.5356], ["O", 0.4773, 0.1517, 0.4175], ["O", 0.42, 0.1263, 0.6666], ["O", 0.0883, 0.5808, 0.9653], ["O", 0.6713, 0.1284, 0.2743], ["In", 0.2571, 0.7762, 0.5822], ["Ge", 0.5497, 0.375, 0.6148], ["O", 0.1097, 0.0534, 0.0046], ["In", 0.0109, 0.9149, 0.2707], ["In", 0.0098, 0.0308, 0.6091], ["Ge", 0.1774, 0.4975, 0.6953], ["O", 0.2599, 0.2024, 0.8531], ["O", 0.8528, 0.4843, 0.9751], ["O", 0.6943, 0.7709, 0.5803], ["In", 0.564, 0.2906, 0.3323], ["In", 0.5194, 0.833, 0.5302], ["O", 0.5276, 0.9133, 0.6999], ["In", 0.331, 0.8898, 0.2973], ["O", 0.0305, 0.4534, 0.7445], ["O", 0.6938, 0.3898, 0.3709], ["O", 0.1999, 0.7679, 0.9801], ["In", 0.4827, 0.4644, 0.1121], ["Ge", 0.2011, 0.6331, 0.3354], ["O", 0.0075, 0.8218, 0.101], ["O", 0.8482, 0.2807, 0.0651], ["Ge", 0.7562, 0.2096, 0.7109], ["O", 0.1441, 0.1637, 0.6387], ["O", 0.9193, 0.6489, 0.645], ["O", 0.4566, 0.3513, 0.7429], ["Ge", 0.8386, 0.3617, 0.403], ["Ge", 0.5552, 0.0402, 0.3433], ["In", 0.014, 0.3284, 0.6123], ["Ge", 0.1334, 0.1457, 0.8037], ["Ge", 0.4098, 0.2111, 0.7924], ["Ge", 0.1018, 0.1844, 0.3668], ["O", 0.9484, 0.763, 0.3459], ["O", 0.2586, 0.4614, 0.816], ["O", 0.4786, 0.7103, 0.8319], ["O", 0.8822, 0.9029, 0.653], ["Ge", 0.5807, 0.7149, 0.193], ["O", 0.2242, 0.7678, 0.3911], ["O", 0.3171, 0.5412, 0.3656], ["In", 0.4804, 0.0521, 0.0317], ["O", 0.0724, 0.5676, 0.3915], ["O", 0.1464, 0.3794, 0.0616], ["O", 0.8477, 0.9672, 0.3812], ["O", 0.7164, 0.079, 0.768], ["Ge", 0.761, 0.3621, 0.9668], ["O", 0.5672, 0.6476, 0.0304], ["O", 0.0082, 0.2197, 0.8641], ["O", 0.8647, 0.2113, 0.3818], ["O", 0.3461, 0.5346, 0.0175], ["In", 0.7619, 0.5873, 0.5935], ["O", 0.1002, 0.1876, 0.2105], ["O", 0.6894, 0.8236, 0.8842], ["In", 0.0691, 0.8874, 0.9257], ["O", 0.2535, 0.1966, 0.3943], ["O", 0.1683, 0.6392, 0.66], ["O", 0.5972, 0.5171, 0.5892], ["O", 0.6625, 0.2681, 0.6051], ["O", 0.6551, 0.0227, 0.0429], ["O", 0.7085, 0.7972, 0.1343]]}, "run_times": ["r²SCAN and HSE06 on the channel's crystal in our DFT code (4 atoms): 11 s on 16 vCPUs (Intel Xeon).", "melt, quench and vibrations of the glass with PET-MAD, 6 runs (110 atoms): 1,617 to 2,341 s each on 4 vCPUs (AMD EPYC).", "r²SCAN relaxation of the glass in our DFT code, 6 runs (110 atoms): 145 to 661 s each on 16 vCPUs (AMD EPYC).", "levels of the glass in our DFT code, once with HSE06 and twice with dielectric-dependent PBE0, 6 runs (110 atoms): 272 to 592 s each on 16 vCPUs (AMD EPYC, Intel Xeon).", "melt and quench of the insulator on the channel with PET-MAD, 10 runs (298 atoms): 800 to 2,537 s each on 16 vCPUs (AMD EPYC, Intel Xeon).", "r²SCAN relaxation of the stack in our DFT code, 10 runs (388 atoms): 312 to 782 s each on 16 vCPUs (AMD EPYC, Intel Xeon)."]}